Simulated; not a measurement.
{"title": "Cl₂ breaking the Ge–Ge back bond of (*Ge)(*GeH)GeCl₂, on Ge(110), with one H on each top Ge atom (after 1 HCl)", "sort": "cleavage of a back bond", "process": "chemical etching, by neutral molecules or atoms in a vacuum, with no ions, light or solvent", "equation": "(*Ge)(*GeH)GeCl₂ + Cl₂(g) → (*GeH)GeCl₃ + *GeCl", "notation": "A star marks an atom that is bound to the rest of the solid, a dot a dangling bond, and (g) one molecule or atom in the gas.", "surface": "Ge(110), with one H on each top Ge atom. On the reacting Ge atom, Cl took the place of H. The surface had already been through (*Ge)(*GeH)₂GeCl + HCl(g) → (*Ge)(*GeH)GeCl₂ + *GeH₂. Each earlier step gave the lowest such product that a search found, whatever its barrier.", "molecules": ["Cl₂, chlorine"], "series": [{"series": "A molecule breaks one of a surface atom's bonds (the proton's relay: none; the surface: Ge(110), with one H on each top Ge atom; the site: 1; the bond: to *Ge (a back bond); the atom's end groups: Cl₂; the atom's bonds to the solid: 2; the earlier steps: 1 × HCl)", "what_changes": "the etchant", "here": "Cl₂"}, {"series": "A molecule breaks one of a surface atom's bonds (the etchant: Cl₂; the proton's relay: none; the surface: Ge(110), with one H on each top Ge atom; the site: 1; the atom's end groups: Cl₂; the atom's bonds to the solid: 2; the earlier steps: 1 × HCl; the kind of bond: one to the solid)", "what_changes": "the bond", "here": "to *Ge (a back bond)"}, {"series": "A molecule breaks one of a surface atom's bonds (the etchant: Cl₂; the proton's relay: none; the atom's end groups: Cl₂; the atom's bonds to the solid: 2; the earlier steps: 1 × HCl; the kind of bond: one to the solid)", "what_changes": "the surface and its site, and where an atom has unlike bonds the one that breaks", "here": "Ge(110), with one H on each top Ge atom; site 1; (*Ge)(*GeH)GeCl₂; bond to *Ge (a back bond)"}, {"series": "A molecule breaks one of a surface atom's bonds (the etchant: Cl₂; the proton's relay: none; the surface: Ge(110), with one H on each top Ge atom; the site: 1; the atom's end groups at first: Cl; the kind of bond: one to the solid; the earlier steps' gas: HCl)", "what_changes": "the number of earlier steps on that atom, and where an atom has unlike bonds the one that breaks", "here": "1, (*Ge)(*GeH)GeCl₂, bond to *Ge (a back bond)"}, {"series": "A molecule breaks one of a surface atom's bonds (the etchant: X₂; the proton's relay: none; the surface: Ge(110), with one H on each top Ge atom; the site: 1; the bond: to *Ge (a back bond); the atom's end groups: X₂; the atom's bonds to the solid: 2; the earlier steps: 1 × HX)", "what_changes": "the halogen X", "here": "Cl"}], "method": {"slab": "The slab was cut from the bulk crystal, with 5 atomic layers and an H-capped back. The lowest layer and its H are held. For this record DFT relaxed all but the 24 held atoms of the slab's 86 (Ge₆₀H₂₄Cl₂), in a periodic cell of 12.00 by 11.31 Å at 90° (1.36 nm²) that is 25 Å high.", "dft": "Plane-wave PAW DFT, with a cutoff of 510 eV (around which the plane waves fade out), a 2×2 mesh of k-points shifted from Γ by 0.5 and 0.5 of a step, Gaussian smearing of 0.01 eV and a dipole correction. Each gas is one molecule in a box, at the same cutoff. Structures were converged on r²SCAN+rVV10's own forces, to 0.03 eV/Å unless a doubt says otherwise, by our optimiser, in which a learned potential only chooses the next point. Each energy is then a single point with a search for lower electronic states, magnetic ones included. The values in HSE06-D3(BJ), rev-vdW-DF2, RPBE and ωB97M-V are such single points on r²SCAN+rVV10's structures, and not those methods' own minima or saddles. RPBE has no dispersion term, so can put a state that dispersion binds, as it does a large adsorbed molecule, far too high.", "search": "Paths were searched with the potential PET-MAD (PET-MAD-S 1.6, learned from r²SCAN without spin), with D3(BJ) added. From 1 choice of reacting atoms it relaxed 80 poses with the bonds half made, tried to climb from 9 of them to saddles, and drove the bonds from 26 other starts, and found 0 paths. A path, or another reaction altogether, may exist. Beside those counts, a second search from 29 new starts, with another learned potential, offered DFT no further path. Paths that begin after some other reaction were refused. That was so for 1 of the first search's tries, so another reaction may come first. Products with no other broken bond were also sought from every side of the bond. In a further try DFT led the etchant to the bond along 1 open line, which PET-MAD had helped to choose. On a line, one of the etchant's atoms was held near points 0.2 Å apart while the rest relaxed roughly, and was then let go. Saddles were sought freely from the humps of any line that ended as asked. Of 1 start, none gave the step's new bonds with no other change, and 1 took the etchant to another atom or bond.", "zero_point_terms": "They are harmonic, from the vibrations of 13 atoms at and around the reacting bonds, with all the others held.", "warnings": "The optimiser's points go through the program's interface for dynamics, which can warn of a trajectory's energy whenever the search jumps to an unrelated structure. A real change of electronic state at a given structure shows against its single point, and is then listed as a doubt."}, "known_errors": ["Where 17 saddles from the same search were set against experiments, mostly for small molecules on silicon and metals, r²SCAN+rVV10's energy from the gas was off by 0.38 eV on average (70% of their mean size), and too low in 16. Against seven measured activation energies of eliminations from silanes, halodisilanes and germanes in the gas, r²SCAN+rVV10 with zero-point terms was off by 0.18 eV on average (8%), and missed our mark on the changes between like reactions (0.28 eV off, or about 100% of their mean size). On those molecules ωB97M-V (7%) and CCSD(T) (5%) met our marks. The highest step of one atom's removal didn't predict the measured activation energies of eight whole etches of Si and SiO₂, and missed our mark. Three of those, all by halogens or their atoms, had a stage for which no path to a stable product was found, and the other five were off by 0.8 eV on average (about 80%).", "In a random 44 steps with a whole barrier, a harder search from another seed moved that by a mean 0.04 eV (3%), and lowered no highest saddle by over 0.05 eV, but in two it found only a barrier 0.3 or 0.5 eV (5 or 48%) higher. Of eight with a partial or stray path, it lowered one by 1.05 eV (75% of those barriers' mean). Of 11 with no barrier, it gave a saddle in one. ", "Energies are electronic ones, extrapolated to no smearing, with no zero-point, thermal or entropy terms and no spin–orbit coupling. They hold for this slab and coverage, and the slab's size wasn't varied for this case.", "A surface that earlier steps prepared may not be in its lowest form. ", "An earlier step can leave the site far uphill, by up to 4 eV on diamond and SiC and about 1 eV on H-ended (110) faces of Si and Ge. The next step can relieve that strain, which may then be half or more of its reaction energy."], "doubts": ["In this step both of the molecule's halves form new bonds. A step in which one atom is taken and the rest escapes as a radical wasn't searched, and may be easier."], "reacting_bonds": {"mechanism_searched": "The reacting Ge atom gains Cl, and the Ge atom from which it parts gains Cl.", "where_the_product's_search_began": "directly", "bonds_to_form": ["Ge49–Cl87", "Ge45–Cl88"], "bonds_to_break": ["Cl87–Cl88", "Ge49–Ge45"]}, "outcome": "No path for this step was found, so the barrier is unknown. The search ended thus: “The search with the potential found no path.” The product is the lowest that a separate search with the potential found, relaxed by DFT.", "values": [{"quantity": "barrier", "definition": "No path was found.", "eV": null}, {"quantity": "reaction energy", "definition": "The energy of the surface after the step less that of the reactants apart. It's negative where the step releases energy.", "eV": {"r²SCAN+rVV10": -3.54, "HSE06-D3(BJ)": -3.38, "rev-vdW-DF2": -3.28, "RPBE": -3.12, "ωB97M-V": -3.61}, "agreement": "The slab's 4 methods with dispersion agree on the sign, and span 0.33 eV, or 9% of r²SCAN+rVV10's value. RPBE, without dispersion, has the same sign as r²SCAN+rVV10.", "zero_point_term_to_add_eV": {"r²SCAN+rVV10": 0.05}}], "states": {"about": "All of these are r²SCAN+rVV10's, unless a key names another method. An atom's number is its place in the cell, and a bonded neighbour is any atom within about 1.3 times the sum of the covalent radii, which at a saddle can be a mere contact. Energies count from the surface before the step, with any arriving gas far away. Stiff vibrations are the harmonic ones above 1300 cm⁻¹, of the atoms around the reacting bonds alone. Bader's charges are left out where their basins were doubtful, and on a slab with covalent bonds between like atoms, where their signs can mislead. Löwdin's are on another scale, and are too positive by the electrons that their orbitals miss, as their mean shows. A slab's gap and edges are those of the whole thin slab at its k-points, surface states and underside included, so they aren't the material's own. Those points omit Γ, so they can overstate even the slab's gap, and serve only to compare states. Where a molecule has no bound empty level, its LUMO is a state of its box. The dipole is the whole cell's, and is positive where its positive end is on top.", "in_order": [{"state": "the surface before the step", "is": "a minimum", "lengths_Å": {"Ge49–Ge45": 2.54}, "stiff_vibrations_per_cm": [2046, 2058], "bonded_neighbours_Å": {"Ge45": "Ge37 2.45, Ge39 2.45, Ge28 2.52, Ge49 2.54", "Ge49": "Cl85 2.21, Cl84 2.23, Ge55 2.47, Ge45 2.54"}, "loewdin_charges_e": {"Ge45": 0.0, "Ge49": 0.52, "mean of all atoms": 0.03}, "gap_eV": {"r²SCAN+rVV10": 1.74, "HSE06-D3(BJ)": 2.14}, "band_edges_from_the_vacuum_eV": {"r²SCAN+rVV10": {"highest_filled": -5.36, "lowest_empty": -3.63}, "HSE06-D3(BJ)": {"highest_filled": -5.54, "lowest_empty": -3.4}}, "dipole_e_Å": -0.32}, {"state": "the arriving gas", "is": "a molecule of Cl₂", "lengths_Å": {"Cl87–Cl88": 1.99}, "bonded_neighbours_Å": {"Cl87": "Cl88 1.99", "Cl88": "Cl87 1.99"}, "loewdin_charges_e": {"Cl87": 0.05, "Cl88": 0.05, "mean of all atoms": 0.05}, "homo_lumo_gap_eV": {"r²SCAN+rVV10": 3.47, "HSE06-D3(BJ)": 4.75}}, {"state": "the surface after the step", "is": "a minimum", "energy_eV": -3.54, "lengths_Å": {"Ge49–Cl87": 2.15, "Ge45–Cl88": 2.2, "Cl87–Cl88": 3.3, "Ge49–Ge45": 5.76}, "stiff_vibrations_per_cm": [2031, 2087], "bonded_neighbours_Å": {"Ge45": "Cl88 2.20, Ge37 2.42, Ge39 2.43, Ge28 2.43", "Ge49": "Cl87 2.15, Cl85 2.16, Cl84 2.17, Ge55 2.46", "Cl87": "Ge49 2.15", "Cl88": "Ge45 2.20"}, "loewdin_charges_e": {"Ge45": 0.28, "Ge49": 0.79, "Cl87": -0.23, "Cl88": -0.26, "mean of all atoms": 0.03}, "gap_eV": {"r²SCAN+rVV10": 1.91, "HSE06-D3(BJ)": 2.33}, "band_edges_from_the_vacuum_eV": {"r²SCAN+rVV10": {"highest_filled": -5.78, "lowest_empty": -3.87}, "HSE06-D3(BJ)": {"highest_filled": -5.97, "lowest_empty": -3.65}}, "dipole_e_Å": -0.61}]}, "structures": {"about": "Positions in Å of the reacting groups and the atoms that hold them, with the vacuum along +z. The minima and saddles are r²SCAN+rVV10's. The slab is periodic in its plane, so two bonded atoms may be printed a cell apart.", "the surface before the step": "Ge28 5.99 1.39 11.36; Ge37 3.94 -1.50 13.32; Ge39 7.99 -1.44 13.29; Ge45 5.94 -0.10 13.39; Ge49 5.52 1.05 15.63; Ge55 3.89 2.87 15.29; Cl84 4.19 -0.08 17.02; Cl85 7.13 0.98 17.14", "the surface after the step": "Ge28 6.01 1.44 11.20; Ge37 3.94 -1.49 13.16; Ge39 8.03 -1.48 13.17; Ge45 5.98 -0.19 13.01; Ge49 4.52 2.88 17.66; Ge55 3.53 3.20 15.43; Cl84 2.69 2.75 18.82; Cl85 5.62 4.52 18.54; Cl87 5.63 1.12 18.23; Cl88 5.90 0.85 14.95"}, "run_times": ["r²SCAN+rVV10 relaxation, with the learned potential PET-MAD choosing the steps, 12 runs (84 to 88 atoms): 64 to 592 s each on 16 vCPUs (AMD EPYC, Intel Xeon).", "r²SCAN+rVV10 single point, with a search for lower electronic states, 18 runs (84 to 88 atoms): 121 to 407 s each on 16 vCPUs (AMD EPYC, AMD EPYC 9755, Intel Xeon, Intel Xeon 6975P-C, Intel Xeon Platinum 8488C).", "search for the lowest product with the learned potential PET-MAD and D3(BJ), 2 runs (86 to 88 atoms): 179 to 234 s each on 16 vCPUs (AMD EPYC, Intel Xeon).", "r²SCAN+rVV10 relaxation of a molecule in the DFT code, with the learned potential PET-MAD choosing the steps, 2 runs (2 atoms): 10 to 11 s each on 8 vCPUs (AMD EPYC).", "r²SCAN+rVV10 single point of a molecule in the DFT code, with a search for lower electronic states, 2 runs (2 atoms): 13 to 14 s each on 8 vCPUs (AMD EPYC).", "relaxations with the learned potential PET-MAD and D3(BJ) (86 atoms): 100 s on 8 vCPUs (AMD EPYC).", "search for the step's paths with the learned potential PET-MAD and D3(BJ), 2 runs (88 atoms): 3,115 to 3,293 s each on 16 vCPUs (AMD EPYC, Intel Xeon).", "starts for a second search with the learned potential PET-MAD and D3(BJ), 2 runs (88 atoms): 338 to 394 s each on 8 vCPUs (AMD EPYC).", "searches for saddles and their ends with a learned potential, and not DFT, 2 runs (88 atoms): 44 to 185 s each on one shared H100.", "rev-vdW-DF2 single point of a molecule in the DFT code, with a search for lower electronic states (2 atoms): 9 s on 8 vCPUs (AMD EPYC).", "RPBE single point of a molecule in the DFT code, with a search for lower electronic states (2 atoms): 5 s on 8 vCPUs (AMD EPYC).", "HSE06-D3(BJ) single point of a molecule in the DFT code, with a search for lower electronic states (2 atoms): 9 s on 8 vCPUs (AMD EPYC).", "ωB97M-V single point of a molecule in the DFT code, with a search for lower electronic states (2 atoms): 19 s on 8 vCPUs (AMD EPYC).", "rev-vdW-DF2 single point, with a search for lower electronic states, 4 runs (86 to 88 atoms): 127 to 248 s each on 16 vCPUs (AMD EPYC, AMD EPYC 9755, Intel Xeon).", "RPBE single point, with a search for lower electronic states, 4 runs (86 to 88 atoms): 73 to 146 s each on 16 vCPUs (AMD EPYC, AMD EPYC 9755, Intel Xeon 6975P-C).", "HSE06-D3(BJ) single point, with a search for lower electronic states, 4 runs (86 to 88 atoms): 22 to 31 s each on one H100.", "ωB97M-V single point, with a search for lower electronic states, 3 runs (86 to 88 atoms): 54 to 67 s each on one H100.", "r²SCAN+rVV10 force constants by finite differences in the DFT code, 11 runs (86 to 88 atoms): 1,227 to 3,910 s each on 16 vCPUs (AMD EPYC 9755, Intel Xeon 6975P-C, Intel Xeon Platinum 8175M).", "r²SCAN+rVV10 force constants by finite differences in the DFT code (2 atoms): 23 s on 8 vCPUs (AMD EPYC).", "r²SCAN+rVV10 search for saddles and their ends in the DFT code, with the learned potential PET-MAD choosing the steps (88 atoms): 7,493 s on 16 vCPUs (Intel Xeon).", "rev-vdW-DF2 single points on 3 structures in the DFT code, with a search for lower electronic states, 2 runs (88 atoms): 295 to 310 s each on 16 vCPUs (AMD EPYC).", "RPBE single points on 3 structures in the DFT code, with a search for lower electronic states, 2 runs (88 atoms): 232 to 495 s each on 16 vCPUs (AMD EPYC).", "HSE06-D3(BJ) single points on 3 structures in the DFT code, with a search for lower electronic states, 2 runs (88 atoms): 69 to 74 s each on one H100.", "search for open lines to the bond with the learned potential PET-MAD and D3(BJ) (88 atoms): 441 s on 16 vCPUs (Intel Xeon).", "r²SCAN+rVV10 search for a direct attack in the DFT code, with the learned potential PET-MAD choosing the steps, 2 runs (88 atoms): 665 to 1,085 s each on 16 vCPUs (AMD EPYC).", "search for an intact product with the learned potential PET-MAD and D3(BJ) (88 atoms): 483 s on 16 vCPUs (AMD EPYC)."]}